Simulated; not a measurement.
{"formula": "C12H12N2O2S", "space_group": "P-1", "property": "relaxed structure and formation energy", "method": {"name": "r²SCAN+rVV10", "program": "dft", "known_error": "On molecular and organic crystals with hydrogen in our tests, none with a Hubbard U, it put 14 formation energies 0.1 eV per atom below their measured enthalpies, and made volumes 5% too small, on average. Its competing phases and elements may have used any of our builds. Put on one zero, their energies agreed within 0.13 meV per atom in nine of ten, but about one magnetic run in fifty ended in another state."}, "notes": ["The hull is built from a list of measured and predicted phases of these elements, in the same method. Most of those were relaxed by a learned potential and then loosely by DFT, which in a few left the potential's cell as it was.", "The formation energy leaves out zero-point energy, which matters with so much hydrogen.", "The cohesive energy is relative to free atoms, and not to free molecules.", "An organic compound can lie far above the hull and still keep, since its bonds change only over high barriers.", "The groups are judged by their atoms' distances, and leave out bonds to metals.", "A label such as C1 counts that element's sites, in the structure's order.", "The formation energy is relative to graphite, H₂ molecules, O₂ molecules, N₂ molecules and orthorhombic S₈.", "Our list of phases has no other structure of this formula, so none was compared.", "In a crystal of molecules, the gap in r²SCAN+rVV10 was typically 35 to 45% narrower than by G₀W₀ in our tests."], "caution": "Some of these results are doubtful; see the notes after them.", "structure": {"cell": {"a": 7.189, "b": 8.528, "c": 9.811, "alpha": 103.95, "beta": 91.05, "gamma": 110.19}, "sites": [["C", "2i", 0.0348, 0.1892, 0.3255], ["C", "2i", 0.1575, 0.34, 0.4432], ["C", "2i", 0.1998, 0.296, 0.5643], ["C", "2i", 0.1872, 0.3687, 0.9109], ["C", "2i", 0.2256, 0.5168, 0.4409], ["C", "2i", 0.2934, 0.0241, 0.0551], ["C", "2i", 0.3371, 0.3504, 0.8072], ["C", "2i", 0.3395, 0.6393, 0.5697], ["C", "2i", 0.3825, 0.585, 0.6876], ["C", "2i", 0.4292, 0.1398, 0.184], ["C", "2i", 0.4691, 0.071, 0.2933], ["C", "2i", 0.4159, 0.8189, 0.5852], ["H", "2i", 0.0388, 0.3504, 0.2178], ["H", "2i", 0.0364, 0.284, 0.8641], ["H", "2i", 0.142, 0.1617, 0.5673], ["H", "2i", 0.1397, 0.0118, 0.0731], ["H", "2i", 0.2229, 0.3317, 1.0042], ["H", "2i", 0.1931, 0.5022, 0.9443], ["H", "2i", 0.3201, 0.2149, 0.7672], ["H", "2i", 0.2984, 0.8941, 0.0309], ["H", "2i", 0.3273, 0.0761, 0.9637], ["H", "2i", 0.4062, 0.9323, 0.2804], ["H", "2i", 0.4893, 0.4258, 0.855], ["H", "2i", 0.3802, 0.8659, 0.4987], ["O", "2i", 0.0196, 0.7797, 0.7917], ["O", "2i", 0.0153, 0.9595, 0.6648], ["N", "2i", 0.3075, 0.4101, 0.6816], ["N", "2i", 0.5057, 0.3086, 0.1934], ["S", "2i", 0.1815, 0.5879, 0.3008]], "relaxed_in": "r²SCAN+rVV10", "before_relaxation": {"source": "a measured one from the Crystallography Open Database", "space_group": "P-1", "cell": {"a": 7.603, "b": 8.637, "c": 10.072, "alpha": 105.31, "beta": 90.38, "gamma": 111.18}, "sites": [["C", "2i", 0.0089, 0.2029, 0.3446], ["C", "2i", 0.1468, 0.3509, 0.4553], ["C", "2i", 0.1786, 0.3083, 0.5743], ["C", "2i", 0.1878, 0.4028, 0.9159], ["C", "2i", 0.2399, 0.5215, 0.4482], ["C", "2i", 0.2775, 0.0251, 0.0574], ["C", "2i", 0.3147, 0.3612, 0.8097], ["C", "2i", 0.3648, 0.6416, 0.5708], ["C", "2i", 0.3896, 0.5904, 0.6884], ["C", "2i", 0.4036, 0.1407, 0.1887], ["C", "2i", 0.4163, 0.0767, 0.3006], ["C", "2i", 0.4696, 0.8164, 0.581], ["H", "2i", 0.0326, 0.3299, 0.2295], ["H", "2i", 0.0576, 0.3431, 0.8764], ["H", "2i", 0.1151, 0.1945, 0.5759], ["H", "2i", 0.1481, 0.0101, 0.0705], ["H", "2i", 0.2076, 0.3663, 0.995], ["H", "2i", 0.2173, 0.5254, 0.944], ["H", "2i", 0.2838, 0.2371, 0.781], ["H", "2i", 0.2893, 0.9143, 0.0344], ["H", "2i", 0.3147, 0.0769, 0.9835], ["H", "2i", 0.3467, 0.9611, 0.2943], ["H", "2i", 0.4457, 0.4173, 0.8513], ["H", "2i", 0.461, 0.8592, 0.5067], ["O", "2i", 0.0322, 0.7699, 0.7718], ["O", "2i", 0.065, 0.9384, 0.6401], ["N", "2i", 0.294, 0.4192, 0.6862], ["N", "2i", 0.4988, 0.3047, 0.1942], ["S", "2i", 0.2138, 0.591, 0.3092]]}}, "values": {"formation_energy_eV_per_atom": -0.191, "energy_above_hull_meV_per_atom": 172, "cohesive_energy_eV_per_atom": 4.98, "band_gap_eV": 2.12, "gap_is_direct": false, "least_direct_gap_eV": 2.24, "density_g_per_cm3": 1.51, "volume_Å3_per_atom": 9.39, "magnetic_order": "none", "covalent_groups_of_non_metals_per_formula_unit": {"C12H12N2O2S": 1}, "dimensions_of_bonding": 0, "is_polar": false, "nearest_neighbours_Å": {"H–O": 1.02, "C–H": 1.08, "C–O": 1.22, "C–N": 1.33, "C–C": 1.37, "C–S": 1.7}, "neighbours": {"C1": "2 O at 1.22 and 1.32 Å (120° apart) and 1 C at 1.49 Å", "C2 and C8": "3 C at 1.39 to 1.49 Å", "C3": "1 H at 1.08 Å, 1 N at 1.33 Å and 1 C at 1.39 Å (N–C–C 124°)", "C4 and C6": "3 H at 1.09 Å and 1 C at 1.49 to 1.52 Å", "C5": "2 C at 1.42 and 1.45 Å (115° apart) and 1 S at 1.70 Å", "C7": "2 H at 1.09 Å (110° apart), 1 N at 1.48 Å and 1 C at 1.52 Å (N–C–C 112°)", "C9": "2 N at 1.34 and 1.39 Å and 1 C at 1.41 Å", "C10": "1 N at 1.33 Å and 2 C at 1.41 and 1.49 Å", "C11 and C12": "1 H at 1.08 Å and 2 C at 1.37 to 1.41 Å (C–C–C 119 to 120°)", "H1": "1 O at 1.02 Å, facing 1 S at 1.89 Å (O–H···S 159°)", "H2, H3, H4, H5, H6, H7, H8, H9, H10, H11 and H12": "1 C at 1.08 to 1.09 Å", "O1": "1 H at 1.02 Å and 1 C at 1.32 Å", "O2": "1 C at 1.22 Å", "N1": "3 C (1 at 1.33, 1 at 1.39 and 1 at 1.48 Å)", "N2": "2 C at 1.33 and 1.34 Å (118° apart)", "S": "1 C at 1.70 Å"}, "lowest_mixture_of_other_formulas": [{"formula": "C", "share_of_atoms": 0.414}, {"formula": "(NH4)2S", "space_group": "Fm-3m", "share_of_atoms": 0.379, "formation_energy_eV_per_atom": -0.377, "structure_is_from": "OQMD"}, {"formula": "H2O", "space_group": "R-3", "share_of_atoms": 0.207, "formation_energy_eV_per_atom": -1.067, "structure_is_from": "the Materials Project"}], "energy_above_that_mixture_meV_per_atom": 172}, "measured": ["Measured at 298 K: a = 7.603 Å, b = 8.637 Å, c = 10.072 Å, α = 105.31°, β = 90.38° and γ = 111.18° (Hudej et al., Organometallics, 2012; COD 4078787). The relaxed volume is 7.9% smaller. In the measured cell, the relaxed fractional coordinates put the farthest atom 0.64 Å from its measured place."], "notes_on_the_results": {"notes": ["DFT reaches this structure both by itself and after a learned potential has taken the relaxation's first steps. No distortion of lower symmetry was looked for, except any that an order of spins or orbitals brings, so the crystal may be unstable against one.", "The crystal's relaxation moved far from the starting structure.", "Its volume ends 8% smaller than in the measured structure from which it began. The calculation leaves out thermal and zero-point expansion.", "The strongest bonds, judged by their lengths, form separate C₁₂H₁₂O₂N₂S groups, and the shortest contact between those is H–O at 2.11 Å. Between atoms other than H it is C–O at 3.05 Å.", "No moments survive from a start with parallel spins.", "The band gap is indirect, from the zone-boundary point k = (0.5, −0.5, 0) to the zone-boundary point k = (0, 0, 0.5). The least direct gap lies at a point near k = (−0.05, 0.18, 0.16). Here k is in the reciprocal axes of the conventional cell."]}, "run_times": {"relaxation_and_ground_state": ["The learned potential PET-MAD, first guess at the structure, which DFT may not use (58 atoms): 25 s on 4 vCPUs (Intel Xeon).", "r²SCAN+rVV10 single point, 2 runs (58 atoms, 18 k-points, spin-polarised): 11 to 14 s each on 16 vCPUs (AMD EPYC).", "r²SCAN+rVV10 relaxation, 4 runs (58 atoms): from 13 s (24 k-points, 2 steps) to 40 s (18 k-points, 17 steps) on 16 vCPUs (AMD EPYC), summing to 1.9 min.", "r²SCAN+rVV10 single point with band energies, 3 runs (58 atoms, 24 k-points): from 16 s (bands at 30 k-points) to 32 s (bands at 86 k-points) on 16 vCPUs (AMD EPYC), summing to 65 s.", "Together these used 56 vCPU-minutes."]}}